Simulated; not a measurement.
{"formula": "CaGa2As2", "space_group": "P2/m", "property": "effective masses", "method": {"name": "r²SCAN without spin–orbit coupling or phonons, as the bare bands' conductivity masses, averaged over each edge's carriers at 300 K", "program": "The DFT code and BoltzTraP2 26.3.1", "known_error": "In our tests against HSE06 with spin–orbit coupling, r²SCAN's mean masses were 8% off for the electrons of 12 semiconductors and 13% off for the holes of nine, which were mostly too light."}, "notes": ["A carrier's mass is the harmonic mean over directions.", "The distance to the next band is the least at one k-point, among the states within 0.1 eV of the edge.", "Coordinates of k are in the reciprocal axes of the conventional cell."], "caution": "The crystal's structure or ground state is in some doubt; see the notes after the results.", "structure": {"cell": {"a": 9.377, "b": 3.984, "c": 12.282, "beta": 95.42}, "sites": [["Ca", "1a", 0, 0, 0], ["Ca", "1g", 0.5, 0, 0.5], ["Ca", "2n", 0.2041, 0.5, 0.2739], ["Ga", "2m", 0.1095, 0, 0.5618], ["Ga", "2m", 0.3969, 0, 0.0544], ["Ga", "2n", 0.1899, 0.5, 0.8229], ["Ga", "2n", 0.3942, 0.5, 0.7171], ["As", "2m", 0.0403, 0, 0.7568], ["As", "2m", 0.4435, 0, 0.2585], ["As", "2n", 0.2343, 0.5, 0.0263], ["As", "2n", 0.2644, 0.5, 0.5269]], "relaxed_in": "r²SCAN", "starting_structure": "a guess, made by putting other elements into another crystal's structure, and relaxing or resizing it with learned potentials"}, "values": {"electron_mass_mₑ": 0.23, "electron_masses_by_direction_mₑ": {"along b": 0.17, "at 13° from the normal to the bc plane": 0.23, "at 13° from c": 0.39}, "electron_density_of_states_mass_mₑ": 0.26, "effective_density_of_conduction_states_at_300_K_per_cm3": 3.4e+18, "conduction_bottom_at": "zone-boundary point k = (0.5, 0, −0.5)", "distance_to_the_next_conduction_band_eV": 0.11, "hole_mass_mₑ": 0.52, "hole_masses_by_direction_mₑ": {"at 2° from the normal to the bc plane": 0.24, "along b": 0.64, "at 2° from c": 8.7}, "hole_density_of_states_mass_mₑ": 1.1, "effective_density_of_valence_states_at_300_K_per_cm3": 2.9e+19, "valence_top_at": "zone-boundary point k = (0.5, 0, −0.5)", "distance_to_the_next_valence_band_eV": 0.27}, "ground_state": {"method": "r²SCAN", "program": "dft", "energy_above_hull_meV_per_atom": 8, "magnetic_order": "none"}, "notes_on_the_results": {"notes": ["The remaining notes are on the crystal's structure and ground state.", "The crystal lies 8 meV per atom above another structure of this formula, one built by analogy with a form of CaGa₂P₂, in space group P6_3/mmc.", "Another structure of this formula, one from the Materials Project in space group R-3m, lies 6 meV per atom below the crystal.", "At its size, the gap in r²SCAN is typically 20 to 40% too narrow, by our tests, and can be under half the real one."]}, "run_times": {"this_property": ["r²SCAN single point with band energies, 6 runs (20 atoms, 24 k-points): from 16 s (bands at 39 k-points) to 45 s (bands at 253 k-points) on 16 vCPUs (AMD EPYC), summing to 3.5 min.", "BoltzTraP2, band interpolation and Boltzmann transport (20 atoms, 5 bands, 767 irreducible k-points): 22 s on 4 vCPUs (AMD EPYC).", "Together these used 57 vCPU-minutes."]}}